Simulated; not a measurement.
{"formula": "Sc2NiAs2", "space_group": "P6_3mc", "property": "optical response and colour of a metal", "method": {"name": "r²SCAN", "program": "dft", "known_error": "In our tests on 21 metals, its reflectance near 633 nm missed the measured one by 4 percentage points in the median, but by 19 to 28 in copper, TiN and AuAl₂, and in an earlier test by 38 in VN."}, "notes": ["The spectrum is that of independent particles, without local fields or spin–orbit coupling. The free electrons' damping isn't calculated, but taken as 0.1 eV. The transitions between bands are smeared by 0.1 eV, and their lifetimes, which would smooth peaks and dips, are left out.", "A reflectance is a flat surface's at normal incidence, and the colour is that of its mirror reflection in daylight. They and ε are means over polarisations. The film is free-standing and has that mean ε, and the sunlight is AM1.5G. The sphere is far smaller than the wavelength, and a value for a range is a mean over photon energy."], "caution": "Some of these results are doubtful; see the notes after them.", "structure": {"cell": {"a": 3.994, "c": 12.684}, "sites": [["Sc", "2b", "1/3", "2/3", 0], ["Sc", "2b", "1/3", "2/3", 0.2676], ["Ni", "2a", 0, 0, 0.099], ["As", "2a", 0, 0, 0.3924], ["As", "2b", "1/3", "2/3", 0.644]], "relaxed_in": "r²SCAN", "starting_structure": "a calculated one, made by putting other elements into a structure from the Materials Project or the Crystallography Open Database and relaxing it with the learned potential PET-OMat"}, "values": {"unscreened_plasma_energy_of_free_electrons_eV": null, "polarisation_of_plasmon_and_onset": "none, as they are those of the mean ε", "lowest_plasmon_eV": null, "interband_onset_eV": null, "reflectance_percent": {"450 nm": 41, "550 nm": 44, "633 nm": 43, "650 nm": 44}, "permittivity_at_633_nm": {"ε1": 6.7, "ε2": 15}, "interband_ε2": {"0.5 eV": 5.5, "0.75 eV": 9.0, "1 eV": 24, "1.25 eV": 35, "1.5 eV": 23, "2 eV": 15, "3 eV": 13, "5 eV": 9.7}, "colour_CIELAB": {"L*": 72, "a*": -1, "b*": 2, "C*": 3}, "sunlight_absorbed_by_an_opaque_piece_percent": 51, "daylight_through_a_10_nm_film_percent": 30, "width_of_hyperbolic_range_eV": 0.0, "absorption_of_a_small_sphere_in_water_um2_per_um3": {"400 to 700 nm": 14, "700 to 1350 nm": 4.1}, "mean_interband_ε2_from_800_to_2500_nm": 20}, "ground_state": {"method": "r²SCAN", "program": "dft", "energy_above_hull_meV_per_atom": 10, "magnetic_order": "none"}, "notes_on_the_results": {"notes": ["In this method it is a semimetal, whose few free carriers depend on how the Fermi level is smeared. Their plasma energy comes out about 1.0 eV (1.0 across c and 0.9 along c), which is too rough to count as a value, and the plasmon gets none either.", "Up to 8 eV, the mean ε₂ of the transitions between bands has a local peak of 35 at 1.2 eV. It is already over 1 at 0.3 eV, the lowest energy that is looked at, so no onset is given.", "The absorption of a small sphere of it in water has no strong, clear peak between 0.5 and 5 eV, but rises to 42 μm² per μm³ by 5 eV. The sphere's plasmon needs ε₁ near −3.5 and a small ε₂.", "From 6.05 eV to 7.00 eV, ε₁ is negative for one polarisation and positive for another, and that is the widest of several such stretches. But to count as hyperbolic it has to be larger in size than ε₂ in both, and no such range is 0.05 eV wide. Within that stretch it comes nearest at 6.60 eV, where ε is −2.4 + 7.9i across c and 0.81 + 6.1i along c."]}, "run_times": {"this_property": ["r²SCAN single point with independent-particle optics (10 atoms, 484 k-points, 152 bands, k·p interpolation between the k-points): 2.1 min on 4 vCPUs (AMD EPYC)."]}}